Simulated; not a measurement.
{"formula": "Nb2Se3", "space_group": "P3m1", "property": "electric field gradients and quadrupole couplings", "method": {"name": "r²SCAN+rVV10", "program": "dft", "known_error": "In our tests on 74 crystals, none a known magnet or with a U, 83 quadrupole couplings lay typically 10% from the measured ones, but small ones can be far off, and in four salts with nearly degenerate d orbitals Fe's Mössbauer splittings were mostly 1.6 to 3 times too large."}, "notes": ["The gradients are for atoms at rest. Vzz is the tensor's principal value of largest size. A coupling is the size of eQVzz/h, for the isotope's tabulated quadrupole moment Q (Stone, IAEA, INDC(NDS)-0833, 2021). A site's number counts its element's sites in the structure's order.", "The gradients are those of the magnetic state, whose order, uneven filling of the orbitals or slight distortion can give a site a gradient or an asymmetry that the structure's symmetry forbids. Where it makes a site's atoms differ, the largest is given. An NQR line leaves out the hyperfine field of that order, which would split it."], "caution": "Some of these results are doubtful; see the notes after them.", "values": {"sites": {"Nb1": {"Vzz_1e21_V_per_m2": -1.5, "asymmetry": 0.0, "Vzz_axis": "along c", "isotope": "93Nb", "quadrupole_coupling_size_MHz": 11.6, "highest_NQR_line_MHz": 1.94}, "Nb2": {"Vzz_1e21_V_per_m2": -4.51, "asymmetry": 0.0, "Vzz_axis": "along c", "isotope": "93Nb", "quadrupole_coupling_size_MHz": 34.9, "highest_NQR_line_MHz": 5.82}, "Se1": {"Vzz_1e21_V_per_m2": 4.06, "asymmetry": 0.0}, "Se2": {"Vzz_1e21_V_per_m2": -8.01, "asymmetry": 0.0}, "Se3": {"Vzz_1e21_V_per_m2": -5.18, "asymmetry": 0.0}}}, "structure": {"cell": {"a": 3.438, "c": 9.92}, "sites": [["Nb", "1a", 0, 0, 0], ["Nb", "1a", 0, 0, 0.3508], ["Se", "1b", "1/3", "2/3", 0.1703], ["Se", "1b", "1/3", "2/3", 0.8311], ["Se", "1c", "2/3", "1/3", 0.5179]], "relaxed_in": "r²SCAN+rVV10", "starting_structure": "a calculated one from the Materials Project"}, "ground_state": {"method": "r²SCAN+rVV10", "program": "dft", "energy_above_hull_meV_per_atom": 94, "magnetic_order": "ferromagnetic", "kind_of_order_is_decided_in_this_method": false}, "notes_on_the_results": {"notes": ["By Löwdin's projections, Nb1's d orbitals hold 4.30 electrons, and dxy + dx²−y² − (dxz + dyz)/2 − dz² is +0.04, with z along the axis of Vzz; Nb2's d orbitals hold 4.31 electrons, and dxy + dx²−y² − (dxz + dyz)/2 − dz² is −0.06, with z along the axis of Vzz. These counts move charge from anions to cations, so they compare only between sites with like neighbours, and to about 0.03 electron. A positive imbalance makes Vzz more positive, but uneven p orbitals, which aren't counted, often outweigh it.", "At Se1, Se2 and Se3, a coarser mesh of k-points may change the gradient by up to a quarter, or by 0.04 × 10²¹ V/m² where it is small.", "The remaining notes are on the crystal's structure and ground state.", "The crystal's relaxation moved far from the starting structure.", "Another structure of this formula, a measured one (COD 2107255) in space group P2_1/m, lies 65 meV per atom below the crystal.", "The magnetic order is undecided, since the lowest states are too close to rank with confidence. DFT often gives a metal weak moments that the real one lacks, so this one's may not be real."]}, "run_times": {"this_property": ["r²SCAN+rVV10 single point with electric field gradients, 2 runs (5 atoms, spin-polarised): 47 s (4,608 k-points) and 64 s (2,304 k-points) on 16 vCPUs.", "r²SCAN+rVV10 single point (5 atoms, 980 k-points, spin-polarised): 2.4 min on 4 vCPUs (Intel Xeon).", "Together these used 39 vCPU-minutes."]}}